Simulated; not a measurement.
{"formula": "CaPd2As2", "space_group": "P4/mmm", "property": "band gap", "method": {"name": "HSE06, without phonons or spin–orbit coupling", "program": "dft", "known_error": "In our tests HSE06 closed several narrow gaps, of up to 0.3 eV, and an optical one of 0.75 eV. A zero can also be false where the real crystal has a lower symmetry."}, "values": {"band_gap_eV": 0.0}, "measured": ["Measured on CaPd2As2 (ThCr2Si2 type, collapsed tetragonal, I4/mmm): band gap 0 eV (a metal, no gap).", "Measured on CaPd2As2 (I4/mmm): band gap 0 eV (a metal, no gap)."], "structure": {"cell": {"a": 4.206, "c": 5.424}, "sites": [["Ca", "1a", 0, 0, 0], ["Pd", "2e", 0, 0.5, 0.5], ["As", "2h", 0.5, 0.5, 0.2332]], "relaxed_in": "r²SCAN", "starting_structure": "a calculated one from the Alexandria database"}, "ground_state": {"method": "r²SCAN", "program": "dft", "energy_above_hull_meV_per_atom": 47, "band_gap_eV": 0.0, "magnetic_order": "none"}, "notes_on_the_results": {"notes": ["The remaining notes are on the crystal's structure and ground state.", "Another structure of this formula, one from the Materials Project in space group I4/mmm, lies 31 meV per atom below the crystal."]}, "run_times": {"this_property": ["HSE06 single point with band energies (5 atoms, 245 k-points, bands at 9 k-points): 25 s on 16 vCPUs (Intel Xeon)."]}}